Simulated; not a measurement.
{"formula": "MnB", "space_group": "Pnma", "property": "relaxed structure and ground state", "method": {"name": "r²SCAN+D3", "program": "dft", "in_general": "The crystal is relaxed with density functional theory in a plane-wave PAW code, using r²SCAN+D3, with spin. That is r²SCAN, a meta-GGA functional, with the D3(BJ) correction for dispersion forces. DFT starts from a learned potential's guess (PET-MAD or PET-OMat) where that lies near the starting structure, and from the starting structure too where the guess goes far. A few collinear magnetic orders are tried wherever a moment survives, and the relaxation keeps the starting symmetry unless such an order lowers it. All this is at 0 K, for perfectly ordered crystals, without zero-point energy, spin–orbit coupling or a Hubbard U. D3 adds an attraction between pairs of atoms, whose strength goes by their elements and their numbers of neighbours. It is used with Becke–Johnson damping and without its three-body term. D4 has one, but its pair terms differ too, since they depend on charges and have other fitted numbers. In the binding between layers, chains or molecules, that difference outweighed the triples in about half of 38 crystals that we compared. For some elements the pairs' strength can change abruptly with the number of neighbours, which put steps of up to 75 meV per atom in the energies of their measured crystals as we scaled the cells. Such steps turned up with Cr, Mn, Fe, Co, Ni, Ge, Mo, Tc, Ru, Pd, In, Sn, W, Re, Tl and Pb, though seldom with some of them.", "caveats": ["In our tests, without D3, r²SCAN made most magnetic metals' net moments too large, a few by over half. A weak moment can be several times too large, and even a large one may not be real."]}, "notes": ["In our tests, without D3, r²SCAN made most magnetic metals' net moments too large, a few by over half. A weak moment can be several times too large, and even a large one may not be real.", "The dispersion term of r²SCAN+D3 can change abruptly with an atom's number of neighbours. As we scaled measured crystals' cells, this put steps of up to 75 meV per atom in the energies of some with Mn. We didn't check this crystal or its elements' references for such a step. One could make its cell and energy wrong."], "structure": {"cell": {"a": 5.458, "b": 2.948, "c": 4.093}, "sites": [["Mn", "4c", 0.1748, 0.25, 0.1224], ["B", "4c", 0.0341, 0.25, 0.6164]], "relaxed_in": "r²SCAN+D3", "starting_structure": "a measured one from the Crystallography Open Database", "before_relaxation": {"space_group": "Pnma", "cell": {"a": 5.563, "b": 2.977, "c": 4.147}, "sites": [["Mn", "4c", 0.1759, 0.25, 0.1208], ["B", "4c", 0.0341, 0.25, 0.6128]]}}, "values": {"volume_Å3_per_atom": 8.23, "density_g_per_cm3": 6.63, "formation_energy_eV_per_atom": -0.505, "band_gap_eV": 0.0, "magnetic_order": "ferromagnetic", "net_spin_moment_μB_per_formula_unit": 2.07, "largest_atomic_spin_moment_μB": 2.13}, "measured": ["Measured at 300 K: a = 5.563 Å, b = 2.977 Å and c = 4.147 Å (Bocarsly et al., Chemistry of Materials, 2019; COD 4003013). The relaxed volume is 4.1% smaller. In the measured cell, the relaxed fractional coordinates put every atom within 0.02 Å of its measured place."], "notes_on_the_results": {"notes": ["Relaxed MnB: space group Pnma, 8 atoms in the primitive cell, 8.23 Å³ per atom, 6.63 g/cm³", "Neighbours: Mn has 7 B at 2.15 to 2.21 Å and 10 Mn at 2.61 to 2.95 Å. B has 2 B at 1.79 Å (110° apart) and 7 Mn at 2.15 to 2.21 Å.", "Formation energy: −0.505 eV per atom, from antiferromagnetic δ-Mn (space group Im-3m, not its usual form) and α-rhombohedral B (space group R-3m).", "Magnetism: ferromagnetic, with a net moment of 2.07 μB per formula unit (μ₀M = 1.466 T). The moments within atomic spheres, whose radii are about 0.4 of each atom's shortest bond and so grow with it, are Mn 2.13, B −0.10 μB.", "This is the lowest state found from 18 collinear starts. On the structure relaxed from parallel spins, rougher runs with fewer k-points give the states these energies in meV per Mn, by the share of Mn–Mn pairs that are opposed: parallel, 0; none at 2.61 Å, half at 2.65 Å and half at 2.92 Å, +133; half at 2.61 Å, half at 2.65 Å and none at 2.92 Å, +150; half at 2.61 Å, half at 2.65 Å and half at 2.92 Å, +215; all at 2.61 Å, none at 2.65 Å and all at 2.92 Å, +220. With each relaxed and with the full k-points, the best other state lies 118 meV per Mn higher. The list leaves out further states, from +247 up.", "Band gap (r²SCAN+D3): none, so it is a metal. Its electrons could fill whole bands, but these overlap the next by at least 0.85 eV. The density of states at the Fermi level, averaged over about 0.1 eV, is 0.19 per eV per atom. Its spin polarisation is 25%, in favour of the minority spin."]}, "run_times": {"this_calculation": ["r²SCAN+D3 single point, 13 runs (8 atoms): from 6 s (120 k-points, spin-polarised) to 14 s (480 k-points, spin-polarised, light settings) on 4 vCPUs (AMD EPYC), summing to 2.1 min.", "r²SCAN+D3 single point, 12 runs (spin-polarised): from 4 s (16 atoms, 288 k-points, light settings) to 12 s (16 atoms, 648 k-points) on 16 vCPUs, summing to 80 s.", "r²SCAN+D3 relaxation, 3 runs (spin-polarised): from 9 s (8 atoms, 540 k-points, 6 steps) to 12 s (16 atoms, 324 k-points, 6 steps) on 16 vCPUs (AMD EPYC), summing to 31 s.", "r²SCAN+D3 single point with band energies (8 atoms, 1,296 k-points, bands at 510 k-points, spin-polarised): 17 s on 16 vCPUs (AMD EPYC).", "s-dftd3, D3 dispersion energies at several volumes (8 atoms): 1 s on 4 vCPUs (Intel Xeon).", "Together these used 42 vCPU-minutes."]}}